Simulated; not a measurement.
{"formula": "AgCrP2S6", "space_group": "P2/c", "property": "electric field gradients and quadrupole couplings", "method": {"name": "r²SCAN+rVV10", "program": "dft", "known_error": "In our tests on 74 crystals, none a known magnet or with a U, 83 quadrupole couplings lay typically 10% from the measured ones, but small ones can be far off, and in four salts with nearly degenerate d orbitals Fe's Mössbauer splittings were mostly 1.6 to 3 times too large."}, "notes": ["The gradients are for atoms at rest. Vzz is the tensor's principal value of largest size. A coupling is the size of eQVzz/h, for the isotope's tabulated quadrupole moment Q (Stone, IAEA, INDC(NDS)-0833, 2021). A site's number counts its element's sites in the structure's order.", "The gradients are those of the magnetic state, whose order, uneven filling of the orbitals or slight distortion can give a site a gradient or an asymmetry that the structure's symmetry forbids. Where it makes a site's atoms differ, the largest is given. An NQR line leaves out the hyperfine field of that order, which would split it.", "The remaining notes are on the crystal's structure and ground state.", "Without a U, the gap in r²SCAN+rVV10 of a compound with moments on an open d shell can be several times too narrow.", "r²SCAN+rVV10 can choose the wrong magnetic order, or give one to a crystal that really has none."], "values": {"sites": {"Ag": {"Vzz_1e21_V_per_m2": 3.71, "asymmetry": 0.2}, "Cr": {"Vzz_1e21_V_per_m2": 1.59, "asymmetry": 0.68, "isotope": "53Cr", "quadrupole_coupling_size_MHz": 5.75, "highest_NQR_line_MHz": 3.09}, "P": {"Vzz_1e21_V_per_m2": 3.05, "asymmetry": 0.75}, "S1": {"Vzz_1e21_V_per_m2": 14.7, "asymmetry": 0.23, "Vzz_axis": "towards a neighbouring P", "isotope": "33S", "quadrupole_coupling_size_MHz": 24.6, "highest_NQR_line_MHz": 12.4}, "S2": {"Vzz_1e21_V_per_m2": 16.3, "asymmetry": 0.34, "Vzz_axis": "towards a neighbouring P", "isotope": "33S", "quadrupole_coupling_size_MHz": 27.4, "highest_NQR_line_MHz": 13.9}, "S3": {"Vzz_1e21_V_per_m2": 17.3, "asymmetry": 0.33, "Vzz_axis": "towards a neighbouring P", "isotope": "33S", "quadrupole_coupling_size_MHz": 29.0, "highest_NQR_line_MHz": 14.8}}}, "structure": {"cell": {"a": 6.763, "b": 10.6, "c": 5.877, "beta": 105.82}, "sites": [["Ag", "2e", 0, 0.0626, 0.25], ["Cr", "2e", 0, 0.4217, 0.25], ["P", "4g", 0.1695, 0.2536, 0.797], ["S", "4g", 0.2282, 0.4232, 0.9913], ["S", "4g", 0.2375, 0.2696, 0.4825], ["S", "4g", 0.2847, 0.1033, 0.9818]], "relaxed_in": "r²SCAN+rVV10", "starting_structure": "a measured one from the Crystallography Open Database"}, "ground_state": {"method": "r²SCAN+rVV10", "program": "dft", "energy_above_hull_meV_per_atom": 0, "magnetic_order": "antiferromagnetic"}, "notes_on_the_results": {"notes": ["By Löwdin's projections, S1's p orbital along the axis of Vzz holds 1.22 electrons, and the two across it 1.64 each on average; S2's p orbital along the axis of Vzz holds 1.18 electrons, and the two across it 1.68 each on average; S3's p orbital along the axis of Vzz holds 1.15 electrons, and the two across it 1.70 each on average. These counts move charge from anions to cations, so they compare only between sites with like neighbours, and to about 0.03 electron. They can explain a change of tens of percent in a gradient, but no smaller one."]}, "run_times": {"this_property": ["r²SCAN+rVV10 single point with electric field gradients (40 atoms, 48 k-points, spin-polarised): 44 s on 16 vCPUs (AMD EPYC).", "r²SCAN+rVV10 single point (40 atoms, 48 k-points, spin-polarised): 64 s on 16 vCPUs (AMD EPYC).", "Together these used 29 vCPU-minutes."]}}